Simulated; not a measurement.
{"formula": "Mn4GaGe3", "space_group": "R3", "property": "electric field gradients and quadrupole couplings", "method": {"name": "r²SCAN", "program": "dft", "known_error": "In our tests on 74 crystals, none a known magnet or with a U, 83 quadrupole couplings lay typically 10% from the measured ones, but small ones can be far off, and in four salts with nearly degenerate d orbitals Fe's Mössbauer splittings were mostly 1.6 to 3 times too large."}, "notes": ["The gradients are for atoms at rest. Vzz is the tensor's principal value of largest size. A coupling is the size of eQVzz/h, for the isotope's tabulated quadrupole moment Q (Stone, IAEA, INDC(NDS)-0833, 2021). A site's number counts its element's sites in the structure's order.", "The remaining notes are on the crystal's structure and ground state.", "r²SCAN can give a metal moments that are too large, or that the real one lacks, and can choose the wrong order.", "r²SCAN's large moments on Mn made several metals' volumes over 5% too large in our tests."], "caution": "Some of these results are doubtful; see the notes after them.", "values": {"sites": {"Mn1": {"Vzz_1e21_V_per_m2": -1.74, "asymmetry": 0.46, "isotope": "55Mn", "quadrupole_coupling_size_MHz": 13.9, "highest_NQR_line_MHz": 4.02}, "Mn2": {"Vzz_1e21_V_per_m2": -1.7, "asymmetry": 0.58, "isotope": "55Mn", "quadrupole_coupling_size_MHz": 13.5, "highest_NQR_line_MHz": 3.84}, "Ga": {"Vzz_1e21_V_per_m2": -5.39, "asymmetry": 0.21, "Vzz_axis": "towards a neighbouring Mn", "isotope": "69Ga", "quadrupole_coupling_size_MHz": 22.3, "highest_NQR_line_MHz": 11.2}, "Ge": {"Vzz_1e21_V_per_m2": -8.3, "asymmetry": 0.11, "isotope": "73Ge", "quadrupole_coupling_size_MHz": 39.3, "highest_NQR_line_MHz": 6.55}}}, "structure": {"cell": {"a": 6.872, "c": 8.487}, "sites": [["Mn", "3a", 0, 0, 0], ["Mn", "9b", 0.0182, 0.2605, 0.4737], ["Ga", "3a", 0, 0, 0.6994], ["Ge", "9b", 0.0978, 0.7081, 0.9062]], "relaxed_in": "r²SCAN", "starting_structure": "a guess, made by putting other elements into another crystal's structure, and relaxing or resizing it with learned potentials"}, "ground_state": {"method": "r²SCAN", "program": "dft", "energy_above_hull_meV_per_atom": 90, "magnetic_order": "antiferromagnetic"}, "notes_on_the_results": {"notes": ["By Löwdin's projections, Ga's p orbital along the axis of Vzz holds 0.92 electrons, and the two across it 0.78 each on average. These counts move charge from anions to cations, so they compare only between sites with like neighbours, and to about 0.03 electron. In our tests an imbalance of under 0.2 electron followed the gradient poorly.", "At Mn1, Mn2 and Ge, a coarser mesh of k-points may change the gradient by up to a quarter, or by 0.04 × 10²¹ V/m² where it is small.", "The gradients are those of the magnetic state, whose order, uneven filling of the orbitals or slight distortion can give a site a gradient or an asymmetry that the structure's symmetry forbids. Where it makes a site's atoms differ, the largest is given. Vzz runs from −1.70 to +1.31 at Mn2 and from −8.30 to −6.07 at Ge. An NQR line leaves out the hyperfine field of that order, which would split it.", "The remaining notes are on the crystal's structure and ground state.", "In its magnetic order, a distortion strains the crystal by up to 1.5% and shifts atoms by up to 0.05 Å, which is averaged out in the structure that is given."]}, "run_times": {"this_property": ["r²SCAN single point with electric field gradients, 2 runs (16 atoms, spin-polarised): 2.6 min (384 k-points) and 6.0 min (840 k-points) on 16 vCPUs (AMD EPYC).", "r²SCAN single point (16 atoms, 432 k-points, spin-polarised): 3.0 min on 16 vCPUs (AMD EPYC).", "Together these used 3.1 vCPU-hours."]}}